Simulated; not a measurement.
{"formula": "TaS2", "space_group": "R3m", "property": "effective masses", "method": {"name": "HSE06 without spin–orbit coupling or phonons, as the bare bands' conductivity masses, averaged over each edge's carriers at 300 K", "program": "dft"}, "notes": ["The magnetic cell is 4 times as large as the crystal's primitive cell. That folds the bands, so the next band can be the same one, brought from another wavevector.", "The masses are averaged over any magnetic domains, with the moments held in their order, which a real crystal may have lost at 300 K.", "Holes at 300 K, from the DFT code's levels in HSE06, without spin–orbit coupling, which isn't set up here for magnets. The sums are on a k-mesh of 3,264 points, which is filled where there are carriers. HSE06's levels were found at 734 distinct points, and give a gap of 0.44 eV.", "The remaining notes are on the crystal's structure and ground state.", "The magnetic orders were compared without spin–orbit coupling, which is strong on Ta, and can change which is lowest.", "r²SCAN+rVV10 can choose the wrong magnetic order, or give one to a crystal that really has none."], "caution": "Some of these results are doubtful; see the notes after them.", "values": {"electron_mass_mₑ": 1.8, "electron_mass_in_the_lightest_direction_mₑ": 1.3, "electron_mass_in_the_heaviest_direction_mₑ": 7.8, "electron_density_of_states_mass_mₑ": 3.6, "effective_density_of_conduction_states_at_300_K_per_cm3": 1.7e+20, "hole_mass_mₑ": 1.7, "hole_mass_in_the_lightest_direction_mₑ": 1.3, "hole_mass_in_the_heaviest_direction_mₑ": 5.7, "hole_density_of_states_mass_mₑ": 4.0, "effective_density_of_valence_states_at_300_K_per_cm3": 2e+20}, "structure": {"cell": {"a": 3.323, "c": 18.478}, "sites": [["Ta", "3a", 0, 0, 0], ["S", "3a", 0, 0, 0.2491], ["S", "3a", 0, 0, 0.4178]], "relaxed_in": "r²SCAN+rVV10", "starting_structure": "a calculated one from the Materials Project"}, "ground_state": {"method": "r²SCAN+rVV10", "program": "dft", "energy_above_hull_meV_per_atom": 0, "magnetic_order": "antiferromagnetic"}, "notes_on_the_results": {"notes": ["Electrons at 300 K, from the DFT code's levels in HSE06, without spin–orbit coupling, which isn't set up here for magnets. The sums are on a k-mesh of 3,360 points, which is filled where there are carriers. HSE06's levels were found at 1,031 distinct points, and give a gap of 0.46 eV.", "Over all their valleys, the conductivity mass is 1.31 mₑ in the ab plane and 7.84 along c, with a harmonic mean of 1.82. The density-of-states mass is 3.59 mₑ, and so the complexity factor is 2.8, which is that mass over the conductivity mass's harmonic mean in all three directions, both unrounded, to the power 3/2. Among the calculated states within 0.1 eV of the edge and the valleys within 0.2 eV, the next band of its spin lies at least 0.18 eV higher at the same wavevector.", "HSE06 can misplace one valley against another by 0.1 eV. The assured values, the least that are left with any one moved that far, though none beyond 0.2 eV is moved towards the edge, are 3.30 mₑ for the density-of-states mass and 2.1 for the complexity factor. With such a move either way, of the farther valleys too, or with none, the conductivity mass is estimated at 0.59 to 1.50 mₑ in whichever direction is then lightest, and 7.40 to 18.7 in the heaviest.", "The least direct gap is only 0.55 eV. Light masses often go nearly as that gap, and then share HSE06's error in it. Their mean at 300 K can be well above the mass at the edge itself.", "Over all their valleys, the conductivity mass is 1.25 mₑ in the ab plane and 5.72 along c, with a harmonic mean of 1.69. The density-of-states mass is 3.98 mₑ, and so the complexity factor is 3.6, which is that mass over the conductivity mass's harmonic mean in all three directions, both unrounded, to the power 3/2. Among the calculated states within 0.1 eV of the edge, the next band of its spin lies at least 0.25 eV lower at the same wavevector.", "Spin–orbit coupling, which is left out, takes much of r²SCAN+rVV10's gap, so the real masses may be far from these, and even several times lighter.", "HSE06 can hold up moments and open a false gap in a compound of a 4d or 5d metal that is really a metal, as many ruthenates and molybdates are.", "The remaining notes are on the crystal's structure and ground state.", "In its magnetic order, a distortion shifts atoms by up to 0.01 Å, which is averaged out in the structure that is given.", "Calculated moments can open a gap as narrow as this crystal's in one that is really a metal, as r²SCAN's do in TaSe₂, though a real gap may also be wider."], "on_the_method": {"known_error": "We have no test on magnets or on so narrow a gap, and in our tests on 15 crystals without moments and with gaps over 1 eV, HSE06's electron masses were typically 10% from the measured ones, while holes' are less sure."}}, "run_times": {"this_property": ["HSE06 single point with band energies, 69 runs (12 atoms, 40 k-points, spin-polarised): from 2.2 min (bands at 1 k-point) to 25 min (bands at 31 k-points) on 16 vCPUs, summing to 12 h.", "PBEsol+U single point (12 atoms, 24 k-points, spin-polarised): 12 s on 4 vCPUs (AMD EPYC).", "HSE06 single point (12 atoms, 40 k-points, spin-polarised): 2.6 min on 16 vCPUs (AMD EPYC).", "Together these used 185 vCPU-hours."]}}